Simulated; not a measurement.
{"formula": "HfRu4Ga3", "space_group": "Pmmm", "property": "electric field gradients and quadrupole couplings", "method": {"name": "r²SCAN", "program": "dft", "known_error": "In our tests on 74 crystals, 83 quadrupole couplings of various elements lay typically 10% from the measured ones, and within 25% four times in five, though small ones can be far off."}, "notes": ["The gradients are for atoms at rest. Vzz is the tensor's principal value of largest size. A coupling is the size of eQVzz/h, for the isotope's tabulated quadrupole moment Q (Stone, IAEA, INDC(NDS)-0833, 2021). A site's number counts its element's sites in the structure's order.", "Spin–orbit coupling is left out, which can move the gradients at and beside Hf. In our tests it moved some heavy elements' by next to nothing, and Bi's in Bi₂Se₃ by over half."], "caution": "Some of these results are doubtful; see the notes after them.", "values": {"sites": {"Hf": {"Vzz_1e21_V_per_m2": 3.21, "asymmetry": 0.33, "isotope": "177Hf", "quadrupole_coupling_size_MHz": 262, "highest_NQR_line_MHz": 55.5}, "Ru1": {"Vzz_1e21_V_per_m2": -5.86, "asymmetry": 0.85, "isotope": "101Ru", "quadrupole_coupling_size_MHz": 65.2, "highest_NQR_line_MHz": 17.7}, "Ru2": {"Vzz_1e21_V_per_m2": -1.59, "asymmetry": 0.91, "isotope": "101Ru", "quadrupole_coupling_size_MHz": 17.7, "highest_NQR_line_MHz": 4.76}, "Ru3": {"Vzz_1e21_V_per_m2": -2.63, "asymmetry": 0.62, "isotope": "101Ru", "quadrupole_coupling_size_MHz": 29.2, "highest_NQR_line_MHz": 8.23}, "Ga1": {"Vzz_1e21_V_per_m2": 0.89, "asymmetry": 0.02, "Vzz_axis": "along b", "isotope": "69Ga", "quadrupole_coupling_size_MHz": 3.67, "highest_NQR_line_MHz": 1.83}, "Ga2": {"Vzz_1e21_V_per_m2": 1.68, "asymmetry": 0.19, "Vzz_axis": "along a", "isotope": "69Ga", "quadrupole_coupling_size_MHz": 6.96, "highest_NQR_line_MHz": 3.5}}}, "structure": {"cell": {"a": 3.124, "b": 4.295, "c": 8.537}, "sites": [["Hf", "1a", 0, 0, 0], ["Ru", "1f", 0.5, 0.5, 0], ["Ru", "1h", 0.5, 0.5, 0.5], ["Ru", "2s", 0.5, 0, 0.2609], ["Ga", "1c", 0, 0, 0.5], ["Ga", "2r", 0, 0.5, 0.2516]], "relaxed_in": "r²SCAN", "starting_structure": "a calculated one from the Alexandria database"}, "ground_state": {"method": "r²SCAN", "program": "dft", "energy_above_hull_meV_per_atom": 34, "magnetic_order": "none"}, "notes_on_the_results": {"notes": ["By Löwdin's projections, Ga1's p orbital along the axis of Vzz holds 0.72 electrons, and the two across it 0.72 each on average; Ga2's p orbital along the axis of Vzz holds 0.71 electrons, and the two across it 0.77 each on average. These counts move charge from anions to cations, so they compare only between sites with like neighbours, and to about 0.03 electron. In our tests an imbalance of under 0.2 electron followed the gradient poorly.", "At Hf, Ru1, Ru2 and Ru3, a coarser mesh of k-points may change the gradient by up to a quarter, or by 0.04 × 10²¹ V/m² where it is small.", "Where the asymmetry is near 1, Vzz's sign and axis say little."]}, "run_times": {"this_property": ["r²SCAN single point with electric field gradients, 2 runs (8 atoms): 25 s (1,650 k-points) and 30 s (3,458 k-points) on 16 vCPUs.", "r²SCAN single point (8 atoms, 704 k-points): 37 s on 4 vCPUs (AMD EPYC).", "Together these used 17 vCPU-minutes."]}}